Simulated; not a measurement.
{"formula": "Ti6Co5Zn", "space_group": "Immm", "property": "magnetocrystalline anisotropy and orbital moments", "method": {"name": "r²SCAN with spin–orbit coupling, in the projected form, by second variation, summed by tetrahedra", "program": "dft", "known_error": "On 20 ferromagnetic metals in our tests, given their measured structures and orders, it had the measured easy direction for 16 and the anisotropy constant within a factor of two for 10, but another order can reverse its sign. r²SCAN has no unique form for spins that can tilt. On 60 random magnets with small cells, in the DFT code but with smearing, older PAW data and coarser k-meshes, the spin–orbit part in its multicollinear form, which we trust less, differed from the projected form's by a median of 21%, and had the other sign for 6. In the projected form, second variation came within 10% of self-consistent runs for 56 of the 58 of those that had both."}, "notes": ["The anisotropy field is 2K/M, the magnetic hardness is √(K/μ₀M²), and the bound on the energy product is for a coercivity as large as that field.", "The anisotropy is for 0 K, and includes the dipolar energy. We haven't tested the orbital moments against measurements.", "An element's sites are numbered as they come in the structure.", "The remaining notes are on the crystal's structure and ground state.", "r²SCAN puts the magnetic metals Cr, Fe and Co too low in energy beside many of their compounds, so one that has been made can seem unstable, most of all where that element is among its competing phases.", "r²SCAN can give a metal moments that are too large, or that the real one lacks, and can choose the wrong order."], "structure": {"cell": {"a": 4.258, "b": 6.04, "c": 12.772}, "sites": [["Ti", "4g", 0, 0.2426, 0], ["Ti", "8l", 0, 0.253, 0.3307], ["Co", "2b", 0, 0.5, 0.5], ["Co", "4i", 0, 0, 0.1672], ["Co", "4j", 0.5, 0, 0.3358], ["Zn", "2c", 0.5, 0.5, 0]], "relaxed_in": "r²SCAN", "starting_structure": "a calculated one from the Alexandria database"}, "values": {"anisotropy_constant_MJ_per_m3": 0.0076, "anisotropy_energy_meV_per_magnetic_atom": 0.0016, "easy_axis": "c", "hard_axis": "b", "direction_is_clear_of_the_k_point_error": true, "anisotropy_field_T": 0.063, "magnetic_hardness_parameter": 0.32, "bound_on_the_energy_product_kJ_per_m3": 12, "spin_magnetisation_T": 0.3, "orbital_moments_μB": {"spins along c": {"Ti1": -0.008, "Ti2": -0.013, "Co1": 0.047, "Co2": 0.044, "Co3": 0.047}, "spins along a": {"Ti1": -0.014, "Ti2": -0.01, "Co1": 0.047, "Co2": 0.044, "Co3": 0.047}}}, "ground_state": {"method": "r²SCAN", "program": "dft", "energy_above_hull_meV_per_atom": 32, "magnetic_order": "ferromagnetic"}, "notes_on_the_results": {"notes": ["Spin–orbit coupling is added to the collinear state by second variation. In r²SCAN the spin moments within atomic spheres are Ti1 −0.30, Ti2 −0.28, Co1 1.49, Co2 1.43, Co3 1.51 μB.", "The easiest direction is c. Spins along a cost 0.0016 meV per magnetic atom more, and along b, the hardest, 0.0025. The barrier between the first two is K = 0.0076 MJ/m³, to within about 0.0026 from the k-points and how they are summed.", "In meV per magnetic atom, the energy along a less that along c is made of +0.0019 from spin–orbit coupling in second variation with smearing, +0.0002 from removing the smearing and −0.0006 from the dipolar fields between the atoms (without a sample's shape). Half the change in each element's spin–orbit energy is Ti +0.0000, Co +0.0018, Zn +0.0001. That splits what two elements cause together equally between them, and would add up to the first part if second order were exact.", "Orbital moments are means over a site's atoms, projected on orthogonalised (Löwdin) atomic orbitals, in second variation, and positive where parallel to the atom's spin.", "The dipolar part is summed over the spin density of the run without spin–orbit coupling. It leaves out each atom's field on itself, taking an atom to be all the points that lie nearest to it.", "In its projected form, r²SCAN sees the spin density only along the direction that is being tested, so a tilt of the spins away from that direction has no exchange field.", "The finest k-mesh has 1,944 points. The directions' energies are summed on it by tetrahedra, which have no smearing but converge more slowly with the k-mesh. The density, the spin and orbital moments and the elements' shares have a Gaussian smearing of 0.1 eV. The PAW data and the cutoff, of 561 eV, are the defaults of the DFT code."]}, "run_times": {"this_property": ["r²SCAN single point (12 atoms, 243 k-points, spin-polarised): 54 s on 4 vCPUs (Intel Xeon).", "NumPy and SciPy, dipolar sum over the spin density: 12 s on 4 vCPUs (Intel Xeon).", "r²SCAN single point with force-theorem magnetic anisotropy, continued from the converged state (12 atoms, 243 k-points, 1,944-point k-mesh for the non-self-consistent bands, spin-polarised): 14 min on 4 vCPUs (Intel Xeon).", "Together these used 62 vCPU-minutes."]}}